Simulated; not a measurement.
{"formula": "PbMnIrO6", "space_group": "P-31c", "property": "magnetic ordering temperature, exchange couplings and magnons", "method": {"name": "r²SCAN linear response, with a classical Monte Carlo", "program": "The DFT code and UppASD 6.0.2", "known_error": "On insulators it came within a fifth of the measured ordering temperature for 10 of 16 in our first test, but within a quarter for only 3 of 11 in a second, where it gave 0.5 to 5 times the measured one."}, "notes": ["The spins are turned slightly, with all the electrons free to relax, and the energy is mapped on E = −Σ J e·e over pairs of unit vectors, so a positive J favours parallel spins.", "The magnons are from linear spin-wave theory without anisotropy.", "The response is on a k-mesh of 196 points, with 192 empty bands and a smearing of 0.05 eV.", "Moments on 4d and 5d elements, here Ir, often shrink when they're turned far, which this model leaves out. Of the insulators on which we first tested this response against measurement, only one had such spins.", "The response leaves out the U with which the crystal was relaxed.", "The Curie–Weiss temperature is much rougher than an ordering temperature, and can have the wrong sign where couplings compete.", "A coupling's neighbours are the number of such pairs that an atom of its first site has, on average.", "With the same couplings, quantum spins S would have mean-field and Curie–Weiss temperatures (S + 1)/S times as large as these classical ones.", "For Cr, Mn, Fe and Ni, r²SCAN's couplings are about 1.1 to 1.7 times too strong (judging by Alaei et al., arXiv:2504.15764). Classical spins order too low, which partly hides that in the temperature.", "The values leave out spin–orbit coupling.", "The remaining notes are on the crystal's structure and ground state.", "With spin–orbit coupling a gap in r²SCAN+U is usually too narrow, so it needn't be nearer the real one than the gap without.", "The magnetic orders were compared without spin–orbit coupling, which is strong on Ir, and can change which is lowest.", "r²SCAN+U can choose the wrong magnetic order, or give one to a crystal that really has none."], "caution": "Some of these results are doubtful; see the notes after them.", "values": {"neel_temperature_K": 293, "mean_field_temperature_K": 488, "curie_weiss_temperature_K": -530, "model_keeps_the_order": true, "magnon_bandwidth_meV": 97, "fastest_magnon_speed_km_per_s": 32, "mean_spins_with_what_they_induce_μB": {"Mn": 2.69, "Ir": 2.49}, "chief_couplings": [{"pair": "Mn–Ir", "distance_Å": 2.95, "neighbours": 3, "spins": "opposed", "J_meV": -40.2}, {"pair": "Mn–Ir", "distance_Å": 7.29, "neighbours": 12, "spins": "parallel", "J_meV": 0.5}, {"pair": "Mn–Mn", "distance_Å": 5.1, "neighbours": 6, "spins": "parallel", "J_meV": -1.5}, {"pair": "Ir–Ir", "distance_Å": 5.1, "neighbours": 6, "spins": "parallel", "J_meV": -2.8}, {"pair": "Ir–Ir", "distance_Å": 7.87, "neighbours": 6, "spins": "opposed", "J_meV": -1.9}]}, "structure": {"cell": {"a": 5.102, "c": 10.427}, "sites": [["Pb", "2b", 0, 0, 0], ["Mn", "2c", "1/3", "2/3", 0.25], ["Ir", "2d", "2/3", "1/3", 0.25], ["O", "12i", 0.0047, 0.3801, 0.1492]], "relaxed_in": "r²SCAN+U (U = 1.7 eV on Mn)", "starting_structure": "a calculated one from the Alexandria database"}, "ground_state": {"method": "r²SCAN+U", "program": "dft", "energy_above_hull_meV_per_atom": 31, "magnetic_order": "antiferromagnetic"}, "notes_on_the_results": {"notes": ["In this calculation it is an insulator, with a gap of 0.15 eV. That is judged on a k-mesh, between whose points so narrow a gap may close. The moment on O (0.16 μB) counts as induced, and not as a spin.", "All of one atom's couplings add up to: Mn +123, Ir +129 meV. In such a sum each counts as positive where it favours this order. The model fades them out between 7 and 14 Å, and each sum is of the faded ones, though the chief couplings are given whole. In the model, parallel spins lie 132 meV per spin above this order, with the structure held.", "In the model this order is stable against every small turn, so no spiral, canting or other order lies lower.", "The remaining notes are on the crystal's structure and ground state.", "The crystal has moments on Ir, which has no U, and in our tests on such compounds so narrow a gap in r²SCAN+U was typically a seventh of HSE06's."]}, "run_times": {"this_property": ["r²SCAN single point (18 atoms, 75 k-points, spin-polarised, light settings): 41 s on 4 vCPUs (Intel Xeon).", "r²SCAN single point with exchange couplings (18 atoms, 196 k-points, spin-polarised): 11 min on 16 vCPUs (Intel Xeon).", "UppASD, classical Heisenberg Monte Carlo temperature scan with the model's ground state and spin waves (4 spins and 398 couplings per cell, supercells of some thousands of spins): 15 s on 16 vCPUs (Intel Xeon).", "Together these used 3.1 vCPU-hours."]}}